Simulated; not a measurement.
{"formula": "Nb2B3", "space_group": "Cmcm", "property": "dilute substitutional solute", "of": {"solute": "Cu"}, "method": {"name": "r²SCAN supercell, relaxed in a fixed cell and corrected for its strain", "program": "dft", "known_error": "In pure non-magnetic metals, plain r²SCAN missed 22 measured heats of solution by 0.13 eV on average and up to 0.5, 32 changes of volume by 0.6 Å³ and up to 3.8, with transition metals' the worst, and 18 bindings with a vacancy by 0.07 eV and up to 0.2, and all three heats at saturation were 0.3 to 0.7 eV too high; no compound was checked."}, "notes": ["One atom of Cu took the place of one of B or Nb in a supercell of 90 atoms that repeats every 9.4 Å, and the atoms were relaxed in the fixed cell. Each of five unlike sites was calculated.", "An element's sites are numbered in the order in which the structure lists them."], "structure": {"cell": {"a": 3.308, "b": 19.487, "c": 3.128}, "sites": [["Nb", "4c", 0, 0.0689, 0.25], ["Nb", "4c", 0, 0.7975, 0.25], ["B", "4c", 0, 0.3844, 0.25], ["B", "4c", 0, 0.477, 0.25], ["B", "4c", 0, 0.6652, 0.25]], "relaxed_in": "r²SCAN", "starting_structure": "a calculated one from the Materials Project"}, "values": {"replaces": "B", "site": ["B", "4c", 0, 0.477, 0.25], "heat_of_solution_from_its_element_eV": 1.09, "chemical_potential_of_the_replaced_atom_for_that_heat_from_its_element_eV": -0.56, "heat_of_solution_at_saturation_eV": 1.09, "change_of_volume_Å3_per_solute_atom": 7.7}, "ground_state": {"method": "r²SCAN", "program": "dft", "energy_above_hull_meV_per_atom": 0, "magnetic_order": "none"}, "notes_on_the_results": {"notes": ["Its heat of solution on B2 is 1.09 eV, counted from fcc Cu (space group Fm-3m). That is for the growth of the host that favours the solute most, with a chemical potential, counted from the element at 0 K, of −0.56 eV for B, in equilibrium with solid Nb₃B₄ from the Materials Project. The heat would be 1.45 eV on B1, 1.51 eV on Nb2, 1.56 eV on B3 and 1.93 eV on Nb1, in the growth that favours each. So those differences needn't be site preferences. The Cu prefers the site of B2 to that of Nb2 by 0.61 eV where the host is grown poorest in B, and the site of B2 to that of Nb2 by 0.29 eV where it is poorest in Nb. None of the compounds of Cu that were calculated would form first in that growth, so the heat at saturation is the same. The higher the heat at saturation, the less dissolves.", "With the Cu on B2, relaxing moves the nearest atoms: 3 B by 0.14 Å outwards. The Cu stays on the site, and as nearest neighbours has 3 B at 1.94 Å. By the cell's stress and the host's bulk modulus, each atom of Cu would swell the crystal by 7.7 Å³, or 76% of a mean atom's volume. For the fixed cell's strain, 0.04 eV has been taken off its energy there. For a large misfit, larger cells changed the heats by up to 0.2 eV in our three tests, and may change them by more. The Cu has next to no moment.", "On B1 the Cu would change the volume by +7.7 Å³, and has 3 B at 1.91 to 1.98 Å. On Nb2 it would change the volume by −3.2 Å³, and has 7 B at 2.30 to 2.71 Å. On B3 it would change the volume by +7.5 Å³, and has 2 B at 1.97 Å. On Nb1 it would change the volume by −1.2 Å³, and has 12 B at 2.24 to 2.69 Å.", "No site between the atoms was calculated. Each cell was relaxed again after the Cu had been pushed 0.3 Å off its place, so that no symmetry could hold it. That gained no more than 0.02 eV. A lower form may still have been missed. Zero-point motion and the entropy of vibrations are left out."]}, "run_times": {"this_property": ["Choice of a supercell: 3 s on 16 vCPUs (AMD EPYC).", "r²SCAN single point, 13 runs: from 18 s (10 atoms, 1,296 k-points) to 1.9 min (90 atoms, 144 k-points) on 16 vCPUs (AMD EPYC), summing to 14 min.", "r²SCAN relaxation in a fixed cell, 15 runs (90 atoms, 16 k-points): from 25 s (6 steps) to 76 s (8 steps) on 16 vCPUs (AMD EPYC), summing to 9.8 min.", "Together these used 6.3 vCPU-hours.", "Its runs, timed or not, include those on the perfect crystal, but not any shared ones behind its elements' energies and its competing phases."]}}